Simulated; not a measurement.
{"formula": "BeIBr", "space_group": "Ima2", "property": "spin–orbit splittings at the band edges", "method": {"name": "r²SCAN with spin–orbit coupling", "program": "dft", "known_error": "In our tests on 11 semiconductors with no atom heavier than tellurium, r²SCAN's split-off energies were typically 5% under the measured ones (in Carrier and Wei, arXiv:cond-mat/0403409), while its gaps are usually too narrow, and its spin splittings have had only one test against measurement (Sakano et al., arXiv:1205.3005)."}, "notes": ["The bands, and so the gap, were made self-consistent with spin–orbit coupling, with no atom moved.", "Coordinates of k are in the reciprocal axes of the conventional cell.", "The remaining notes are on the crystal's structure and ground state.", "The gap of a halide in r²SCAN+rVV10 is typically 25 to 35% too narrow, by our tests.", "With spin–orbit coupling a gap in r²SCAN+rVV10 is usually too narrow, so it needn't be nearer the real one than the gap without."], "values": {"r²SCAN_gap_without_the_coupling_eV": 4.95, "r²SCAN_gap_with_the_coupling_eV": 4.77, "valence_top_at": "near k = (0.03, 0, 0)", "conduction_bottom_at": "near k = (0.21, 1, 0)", "valence_spin_splitting_meV": 7, "valence_spin_splitting_coefficient_α_eV_Å": 0.11, "conduction_spin_splitting_meV": 22}, "structure": {"cell": {"a": 5.705, "b": 11.226, "c": 5.799}, "sites": [["Be", "4a", 0, 0, 0], ["I", "4b", 0.25, 0.1246, 0.2348], ["Br", "4b", 0.25, 0.6028, 0.2932]], "relaxed_in": "r²SCAN+rVV10", "starting_structure": "a calculated one from the Open Quantum Materials Database"}, "ground_state": {"method": "r²SCAN+rVV10", "program": "dft", "energy_above_hull_meV_per_atom": 17, "magnetic_order": "none"}, "notes_on_the_results": {"notes": ["Without the coupling, neither edge is a threefold level that lies clear of the other bands, so no split-off energy is given.", "Spins at the valence edge: the band's two branches lie 6.6 meV apart. The edge lies 0.031 Å⁻¹ from Γ, where time reversal makes them meet, and 1.9 meV higher than the band there. Near Γ they part by 2αk, with a linear coefficient α of 0.11 eV Å across [0 0 1] and next to nothing along it. The spins turn the opposite way to k as k goes round the point, in Dresselhaus's pattern. Their component along any one axis makes up at most 79% of their squared length, with each direction of k weighted by its splitting squared. But the spin–orbit field that splits the branches keeps less to one axis than the spins do, since they follow it more fully along some axes than along others. The field's share, which is the largest α² over the sum of α² along α's three principal axes, is 56%, and counts as the overall share. Rashba's pattern makes up 9% of the spins' squared length, with the same weights.", "Spins at the conduction edge: the band's two branches lie 22 meV apart, with their spins along [0 1 0]. The edge is a valley away from the k-points at which time reversal makes them meet, so it has no linear coefficient."]}, "run_times": {"this_property": ["r²SCAN single point, 2 runs (6 atoms): 7 s (48 k-points) and 13 s (200 k-points) on 4 vCPUs (Intel Xeon).", "r²SCAN single point with band energies, 2 runs (6 atoms, 48 k-points): 6 s (bands at 26 k-points) and 11 s (bands at 77 k-points) on 4 vCPUs (Intel Xeon).", "r²SCAN+SOC single point with band energies (6 atoms, 48 k-points, with a search for the band edges over many further k-points): 20 s on 16 vCPUs (AMD EPYC).", "Together these used 7.8 vCPU-minutes."]}}